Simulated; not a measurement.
{"material": "amorphous Ta₈₆Nb₁₄ oxide", "nominal_atomic_percent": {"Nb": 4.0, "O": 71.43, "Ta": 24.57}, "how_its_cells_were_made": "The learned potential PET-MAD-S 1.6 cooled 6 melts of about 98 atoms (starting temperature 4000 to 4400 K) at 87 to 98 K/ps, with its pressure corrected to DFT's, to 45% of their starting temperature, and then to 300 K in a few ps. VASP, in r²SCAN+rVV10 without spin, then relaxed each glass's atoms and volume at 0 K. Springs kept the hot anions from pairing. So fast a quench leaves more disorder than a real glass has, and the composition may really crystallise or unmix.", "cell": "Number 2 of 6. One cell's values scatter about the glass's.", "atoms_in_the_cell": {"Nb": 4, "O": 70, "Ta": 24}, "structure": {"method": "A learned potential's quench, last relaxed in r²SCAN+rVV10 by our DFT code.", "cubic_cell_side_angstrom": 10.999, "positions_angstrom": {"Nb": [[3.47, 10.12, 8.2], [4.42, 3.78, 1.7], [7.22, 0.72, 1.87], [6.55, 8.41, 0.77]], "O": [[3.68, 8.51, 2.95], [6.4, 6.46, 4.4], [0.95, 5.63, 0.01], [7.79, 3.69, 4.83], [6.42, 7.26, 6.89], [4.72, 5.06, 3.07], [8.25, 5.01, 2.55], [3.92, 2.06, 2.28], [9.65, 5.81, 5.1], [3.84, 0.08, 4.35], [0.85, 0.21, 9.38], [9.94, 10.54, 6.57], [8.97, 6.78, 9.4], [5.06, 4.4, 6.04], [2.49, 6.43, 8.14], [6.42, 0.01, 3.4], [8.74, 8.28, 4.11], [6.5, 2.56, 1.93], [8.38, 8.51, 1.34], [5.84, 2.58, 8.03], [3.15, 2.43, 7.03], [11.0, 9.87, 3.91], [7.14, 9.04, 8.81], [3.92, 8.4, 8.79], [2.28, 7.51, 0.89], [7.37, 0.56, 8.23], [0.13, 1.99, 0.18], [0.61, 8.21, 5.87], [8.96, 10.99, 2.49], [8.49, 1.77, 0.63], [9.46, 1.7, 9.09], [2.71, 4.47, 1.53], [6.13, 4.87, 0.91], [1.9, 4.63, 6.19], [3.89, 6.74, 5.57], [0.05, 4.96, 2.88], [6.76, 10.49, 0.64], [3.96, 6.2, 10.44], [9.28, 4.78, 0.12], [0.73, 1.45, 2.77], [0.57, 1.98, 7.32], [4.7, 10.34, 6.86], [3.95, 0.65, 9.2], [9.66, 9.68, 9.08], [4.55, 3.39, 10.66], [8.77, 7.9, 6.94], [2.17, 2.77, 9.51], [2.59, 6.35, 3.31], [2.56, 2.85, 4.27], [2.29, 9.39, 10.29], [10.72, 10.19, 0.9], [5.87, 7.53, 2.14], [2.5, 10.84, 1.9], [4.73, 9.17, 0.42], [10.75, 3.96, 9.11], [10.96, 7.56, 2.24], [0.55, 7.73, 9.71], [6.57, 5.39, 8.59], [1.91, 10.04, 7.18], [5.54, 8.76, 4.63], [7.27, 9.9, 6.03], [10.73, 3.23, 4.98], [7.18, 3.48, 10.23], [4.17, 4.54, 8.48], [9.38, 2.82, 2.52], [8.1, 3.41, 7.33], [6.05, 1.54, 5.54], [6.42, 7.08, 10.37], [1.45, 0.78, 5.14], [10.82, 6.04, 7.81]], "Ta": [[1.37, 5.91, 1.99], [5.52, 10.73, 5.1], [3.47, 5.39, 6.83], [1.36, 2.79, 5.78], [7.14, 7.9, 5.25], [0.39, 2.14, 9.21], [5.44, 5.06, 10.09], [10.3, 1.28, 1.63], [10.48, 5.62, 9.84], [8.3, 10.09, 7.71], [7.34, 7.15, 8.59], [7.96, 3.77, 1.12], [9.79, 8.91, 2.65], [9.42, 4.28, 3.9], [7.76, 2.38, 8.82], [0.52, 10.18, 5.72], [2.57, 7.37, 9.8], [2.59, 1.17, 3.35], [10.33, 6.97, 6.37], [4.51, 6.88, 3.73], [3.14, 9.19, 1.32], [0.21, 9.66, 10.14], [6.49, 3.24, 6.16], [3.85, 2.53, 8.71]]}}, "density": {"method": "The volume that VASP's r²SCAN+rVV10 gave after the learned potential's quench.", "known_error": "It was 4% from the measured density (root mean square) in 45 oxide glasses and dense films.", "g_per_cm3": 7.28}, "thermal_conductivity": {"method": "Calculated by the harmonic theory of Allen and Feldman, in r²SCAN+rVV10 without spin, by our plane-wave PAW DFT code. That relaxed the cell's atoms again at its volume, to 0.003 eV/Å, and found its force constants by perturbation theory, at 500 eV and Γ. They were interpolated to 4×4×4 wavevectors, with the long-ranged forces of the Born charges. A mode's diffusivity sums its couplings to the others by the heat flux, and we gave that sum's delta function a Gaussian's standard deviation of 1.1 meV, which is four spacings of the lower half of the modes. The modes have Bose–Einstein statistics, and the structure is frozen at every temperature. Anharmonicity, the long free paths of sound waves, any electrons' heat and a film's interfaces are left out.", "known_error": "It usually reads low, and it failed its check on films. For about 55 bulk oxide glasses at room temperature, it gave a median 0.8 of the measured value, and 0.65 to 1.1 for eight in ten. About a quarter of those were measured as diffusivities, which we multiplied by our own heat capacities. For 19 oxide and nitride films the median was 0.8 too, but that range was 0.5 to 1.6, and it predicted the changes between one laboratory's films no better than assuming none. In–Zn and In–Ga–Zn oxides read 0.45 to 0.75, and no oxide of Hf or Zr could be checked. Other temperatures are nearly unchecked, and the cold values can be much lower still, as Si₃N₄'s was at 100 K.", "at_300_k_w_per_m_k": 0.735, "along_x_y_and_z_at_300_k_w_per_m_k": [0.787, 0.68, 0.74], "by_temperature_w_per_m_k": {"100 K": 0.386, "150 K": 0.523, "200 K": 0.618, "250 K": 0.686, "300 K": 0.735, "400 K": 0.801, "500 K": 0.839, "600 K": 0.863}}, "dielectric_response": {"method": "Perturbation theory in r²SCAN+rVV10 by our DFT code, on a shifted 2×2×2 mesh, with the ions' part from the harmonic modes at Γ. One soft mode can dominate that part in a cell.", "known_error": "These weren't themselves checked against measurements. In 356 oxide cells both constants were a median 2% above those of a method in VASP, whose static constant erred by about 25% against measured oxides. That one was 1.6 to 1.8 times too high for five of nine films with much La or Zr, and only 0.4 to 0.6 of the four highest measured constants, those of Nb₂O₅, SrTa₂O₆, LaLuO₃ and a bismuth borate.", "electronic_dielectric_constant": 4.58, "static_dielectric_constant": 23.8, "mean_born_charges_e": {"Nb": 5.88, "O": -2.58, "Ta": 6.54}}, "run_times": ["r²SCAN+rVV10 relaxation, perturbation theory with a field and Allen–Feldman sums in our DFT code (98 atoms): 530 s on 16 vCPUs (AMD EPYC)."]}